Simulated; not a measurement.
{"formula": "AlVO3", "space_group": "P-1", "property": "magnetic ordering temperature, exchange couplings and magnons", "method": {"name": "r²SCAN linear response, with a classical Monte Carlo", "program": "The DFT code and UppASD 6.0.2"}, "notes": ["These values belong to the calculated collinear order, which may well not be the real one, and another order would have others.", "The spins are turned slightly, with all the electrons free to relax, and the energy is mapped on E = −Σ J e·e over pairs of unit vectors, so a positive J favours parallel spins.", "The magnons are from linear spin-wave theory without anisotropy.", "The response leaves out the U with which the crystal was relaxed.", "The Curie–Weiss temperature is much rougher than an ordering temperature, and can have the wrong sign where couplings compete.", "A coupling's neighbours are the number of such pairs that an atom of its first site has, on average.", "With the same couplings, quantum spins S would have mean-field and Curie–Weiss temperatures (S + 1)/S times as large as these classical ones.", "The remaining notes are on the crystal's structure and ground state.", "The crystal's structure is within 0.1 Å of space group R-3.", "In our tests on oxides, the gap in r²SCAN with a U missed measured ones by 0.5 eV on average, and was about as often too wide as too narrow.", "r²SCAN+U can choose the wrong magnetic order, or give one to a crystal that really has none.", "With a U, an order of the d orbitals can distort a crystal far more than it really does."], "caution": "Some of these results are doubtful; see the notes after them.", "structure": {"cell": {"a": 4.886, "b": 4.89, "c": 5.285, "alpha": 90.08, "beta": 116.94, "gamma": 119.83}, "sites": [["Al", "2i", 0.1996, 0.3505, 0.05], ["V", "2i", 0.2042, 0.8486, 0.5552], ["O", "2i", 0.0057, 0.058, 0.2398], ["O", "2i", 0.2865, 0.7311, 0.236], ["O", "2i", 0.3254, 0.5559, 0.763]], "relaxed_in": "r²SCAN+U (U = 1 eV on V)", "starting_structure": "a calculated one from the Materials Project"}, "values": {"neel_temperature_K": 84, "mean_field_temperature_K": 185, "curie_weiss_temperature_K": -98, "model_keeps_the_order": true, "magnon_bandwidth_meV": 66, "fastest_magnon_speed_km_per_s": 17, "slowest_magnon_speed_km_per_s": 2.3, "mean_spins_with_what_they_induce_μB": {"V": 1.91}, "chief_couplings": [{"pair": "V–V", "distance_Å": 2.85, "neighbours": 1, "spins": "opposed", "J_meV": -16.9}, {"pair": "V–V", "distance_Å": 2.85, "neighbours": 1, "spins": "opposed", "J_meV": -12.2}, {"pair": "V–V", "distance_Å": 2.9, "neighbours": 1, "spins": "parallel", "J_meV": 15.4}, {"pair": "V–V", "distance_Å": 4.01, "neighbours": 1, "spins": "parallel", "J_meV": 0.19}, {"pair": "V–V", "distance_Å": 4.89, "neighbours": 6, "spins": "67% opposed", "J_meV": -1.9}, {"pair": "V–V", "distance_Å": 5.63, "neighbours": 1, "spins": "parallel", "J_meV": -0.7}]}, "ground_state": {"method": "r²SCAN+U", "program": "dft", "energy_above_hull_meV_per_atom": 22, "magnetic_order": "antiferromagnetic", "kind_of_order_is_decided_in_this_method": false}, "notes_on_the_results": {"notes": ["In this calculation it is an insulator.", "All of one atom's couplings add up to: V +47.9 meV. In such a sum each counts as positive where it favours this order. The model fades them out between 7 and 14 Å, and each sum is of the faded ones, though the chief couplings are given whole. In the model, parallel spins lie 37 meV per spin above this order, with the structure held.", "In the model this order is stable against every small turn, so no spiral, canting or other order lies lower.", "In one direction its order has next to no stiffness, since its layers or chains are hardly coupled or since couplings cancel, and a lone layer or chain of such spins never quite orders. So the Monte Carlo's figure is only an estimate: the temperature at which the order spreads across the finite sample that was simulated, or across one of its layers. Whether and where the real crystal orders would depend on its anisotropy and on quantum fluctuations, which are left out.", "The response is on a k-mesh of 168 points, with a smearing of 0.05 eV.", "The remaining notes are on the crystal's structure and ground state.", "The crystal's relaxation began in space group R-3 with 10 atoms in the primitive cell, and didn't keep that symmetry.", "Learned potentials relaxed some other structures of this formula and put them higher, and DFT didn't calculate them, so one may still be lower.", "The magnetic order is undecided, since the states that were compared may fill their orbitals differently."]}, "run_times": {"this_property": ["r²SCAN single point (20 atoms, 80 k-points, spin-polarised, light settings): 19 s on 16 vCPUs (AMD EPYC).", "r²SCAN single point with exchange couplings (20 atoms, 168 k-points, spin-polarised): 5.8 min on 16 vCPUs (Intel Xeon).", "UppASD, classical Heisenberg Monte Carlo temperature scan with the model's ground state and spin waves (4 spins and 494 couplings per cell, supercells of some thousands of spins): 2.6 min on 2 vCPUs (AMD EPYC).", "Together these used 1.7 vCPU-hours."]}}